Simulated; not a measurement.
{"material": "amorphous SiO₂/largely crystalline HfO₂ with an oxide layer of 50% Be and 50% Sn", "family": "dipole layers between amorphous silica and largely crystalline hafnia", "design": {"dopant": "Sn", "codopant": "Be", "share": 50}, "added_cations_1e14_per_cm2": {"Be": 3.63, "Sn": 3.63}, "method": "Learned potentials made this structure. NEP89 quenched the two films, and PET-MAD relaxed them, and then, with every mass set to 25 u, melted the middle of the stack at 5000 K, held it at 3200 K for 4.5 ps, cooled it to 1400 K in 9 ps and then to 100 K, and relaxed it. r²SCAN at 500 eV (PAW, Γ point, dipole correction) then relaxed it for up to 12 steps, towards 0.12 eV/Å. Atoms tagged 0 stayed where the potentials put them, and those tagged 2 moved as one body. The undoped stacks' and crystalline oxides' values were calculated beforehand in the DFT code, with the same PAW files. A threshold shift is the vacuum step of a blank, which is the same stack with a layer of HfO₂, less this stack's.", "check_against_measurements": "This method missed its check: for six elements, differences between mean shifts were 0.32 V off, where 0.25 was allowed and predicting no change gives 0.44. That supports a large change's direction, and not its size. The other quantities are unchecked. No measured shift was compared for Be. No measured shift was compared for Sn.", "limits": "There is no silicon channel, gate metal or fixed charge, and the layer was put at the interface by hand. The potentials have no explicit long-range electrostatics. PET-MAD's energies favour large dipoles more than r²SCAN's do, so it probably exaggerates differences between layers. The slab's free faces can set its gap. The melt's height is fixed by an assumed volume for each oxide, which the added thickness mostly repeats.", "note": "This is one small glass. Its step scatters from glass to glass by 0.6 to 1.2 V, depending on the layer, so only the mean of many is a prediction. A state's shares are as the DFT code divides it among the atoms, and another division would give other shares.", "zero_of_the_shifts": "The blank only adds HfO₂ to HfO₂, which should shift nothing, yet its vacuum step lies 0.26 ± 0.05 V from that of the stack with no layer, for an unknown cause. So the zero of these shifts is unsure by about that much, and those from the blank were mostly more negative than the measured ones.", "threshold_shift_of_all_cells_V": {"mean": -0.002, "standard_error": 0.074, "cells": 120, "mean_from_the_stack_with_no_layer": 0.257}, "r2SCAN": {"vacuum_step_hafnia_less_silica_eV": -1.594, "slab_gap_eV": 3.527, "highest_filled_state_shares": {"O": 0.95, "Si": 0.02, "Hf": 0.02, "Be": 0.02, "Sn": 0.0}, "lowest_empty_state_shares": {"O": 0.59, "Si": 0.04, "Hf": 0.01, "Be": 0.02, "Sn": 0.34}, "threshold_shift_V": 0.212, "largest_force_left_eV_per_angstrom": 0.071, "dopants": {"Be": {"effective_coordination_number": 2.88, "oxygen_bond_angstrom": 1.549, "share_of_its_oxygens_on_Si": 0.67, "share_of_its_oxygens_on_Hf": 0.22}, "Sn": {"effective_coordination_number": 4.91, "oxygen_bond_angstrom": 2.01, "share_of_its_oxygens_on_Si": 0.53, "share_of_its_oxygens_on_Hf": 0.42}}, "Si_O_Si_bridges": 37, "oxygens_on_one_Si": 22, "O_O_bonds": 0}, "structure_from_the_learned_potentials": {"cell_angstrom": [10.5, 10.5, 28.0], "elements": "O O O O O O O O Si O Si O O O Si O Si O O Si O Si O O Si Si Si O O O Si O O O Si O Si O O O Si O O O O O O O O Si Si Si Si O Si O O O O Si O O Si O Si O Si O O O Si Si Hf O O Hf Hf O O O O Hf O O O O O Hf O Hf O O O O Hf O O Hf O Hf O Hf O O O O O O Hf O O O O Hf Hf Hf O Hf O O Hf O O O Hf O Hf O O O Hf Hf O O Hf O Hf O O O Hf O Hf O Be Be O O Sn O O Sn Sn O O O O O O O Be O Sn Be", "tags": "00101010110110110010100000011110010101010110100010100010111100111010101121212222121221211112112121121212221122221211212211212212212211211112121111111111111111111111", "positions_angstrom": [[5.346, 7.885, 5.392], [6.791, 5.822, 5.793], [6.272, 0.47, 10.208], [0.037, 2.566, 6.608], [5.793, 2.704, 11.501], [3.437, 4.273, 8.027], [9.26, 7.539, 9.957], [1.665, 0.792, 5.64], [4.35, 2.012, 11.439], [6.161, 2.623, 8.454], [1.586, 2.216, 6.402], [7.374, 4.942, 9.907], [1.337, 9.758, 17.236], [2.336, 8.826, 7.139], [7.031, 1.408, 9.059], [1.759, 3.22, 10.026], [7.77, 0.373, 6.241], [4.191, 5.452, 5.769], [5.766, 2.394, 14.192], [1.474, 7.513, 7.615], [1.461, 1.145, 11.821], [8.383, 5.905, 6.062], [7.542, 0.557, 7.837], [5.347, 9.317, 7.589], [9.937, 8.491, 5.852], [5.214, 8.133, 8.703], [2.143, 9.734, 5.778], [0.639, 6.744, 11.619], [4.706, 5.446, 10.374], [4.065, 8.286, 9.774], [0.439, 3.23, 14.221], [5.153, 6.782, 7.788], [8.458, 3.424, 7.928], [2.197, 9.04, 11.692], [2.932, 2.97, 8.842], [3.995, 0.485, 11.808], [5.375, 6.476, 6.191], [8.318, 9.673, 10.976], [8.534, 5.994, 7.688], [7.414, 7.377, 11.926], [9.028, 3.075, 6.43], [7.683, 1.034, 12.722], [9.951, 5.123, 9.609], [8.937, 9.77, 5.942], [0.676, 4.356, 15.449], [9.098, 7.178, 5.316], [3.725, 9.862, 5.337], [1.899, 6.135, 6.835], [8.258, 1.745, 10.135], [8.52, 4.809, 8.798], [7.639, 0.623, 11.19], [2.922, 4.879, 6.596], [5.168, 9.394, 5.96], [10.449, 7.977, 7.307], [7.454, 5.744, 15.75], [0.84, 8.941, 5.073], [6.633, 8.014, 9.57], [0.672, 3.575, 12.611], [9.084, 8.749, 13.511], [1.698, 2.773, 11.626], [6.382, 10.398, 5.527], [2.355, 1.893, 7.789], [0.074, 6.573, 10.127], [4.079, 2.33, 9.78], [5.547, 3.992, 14.283], [8.192, 1.866, 5.733], [2.508, 0.013, 12.391], [2.261, 3.598, 5.805], [1.334, 7.081, 9.171], [8.988, 4.465, 5.578], [9.235, 9.443, 14.939], [7.934, 8.193, 10.521], [3.729, 2.461, 22.501], [2.66, 10.277, 13.97], [2.44, 4.214, 22.871], [5.216, 0.759, 17.567], [1.064, 4.213, 21.402], [10.442, 9.463, 21.105], [7.722, 5.956, 20.911], [7.716, 9.458, 20.91], [6.705, 0.72, 19.228], [3.726, 9.461, 22.502], [3.807, 7.642, 18.622], [5.195, 5.962, 21.104], [4.88, 7.711, 22.922], [7.643, 6.681, 14.497], [2.468, 9.461, 20.919], [7.663, 5.887, 18.74], [8.95, 4.233, 19.02], [2.337, 8.982, 15.463], [4.216, 7.533, 12.389], [7.686, 7.71, 22.863], [6.604, 2.06, 17.022], [1.204, 2.468, 17.243], [1.063, 7.714, 21.403], [5.941, 4.898, 13.007], [2.435, 0.711, 22.873], [2.685, 9.497, 18.8], [1.292, 7.969, 19.332], [3.732, 5.961, 22.499], [1.925, 7.448, 16.826], [6.315, 4.212, 21.396], [1.351, 0.76, 19.249], [10.126, 7.714, 22.927], [4.882, 4.212, 22.924], [2.438, 7.714, 22.875], [4.176, 7.826, 15.204], [1.362, 4.09, 19.26], [8.974, 9.461, 22.494], [2.472, 5.965, 20.918], [10.444, 2.463, 21.105], [5.19, 9.463, 21.106], [8.884, 7.546, 18.783], [8.976, 2.462, 22.495], [7.607, 2.622, 18.703], [7.651, 1.774, 14.536], [4.878, 0.712, 22.926], [2.543, 2.34, 18.818], [7.685, 0.714, 22.859], [10.125, 0.712, 22.923], [0.006, 8.0, 17.618], [9.416, 9.974, 18.138], [7.688, 4.214, 22.872], [6.457, 7.623, 19.28], [6.308, 0.713, 21.394], [7.718, 2.47, 20.911], [7.687, 9.256, 18.832], [10.447, 5.964, 21.11], [10.129, 4.21, 22.925], [3.826, 9.713, 16.928], [1.061, 0.713, 21.401], [8.976, 5.96, 22.497], [9.214, 2.276, 17.442], [0.086, 10.382, 15.194], [6.31, 7.713, 21.393], [3.756, 2.156, 17.088], [2.28, 6.112, 18.572], [0.359, 5.999, 17.957], [6.426, 4.216, 19.2], [2.47, 2.459, 20.919], [5.028, 7.902, 17.049], [5.192, 2.463, 21.106], [10.333, 4.143, 17.517], [6.779, 4.329, 15.334], [3.499, 8.317, 11.147], [8.165, 7.56, 13.396], [4.076, 4.43, 14.762], [3.039, 4.72, 17.42], [5.683, 6.357, 11.795], [2.015, 7.657, 13.889], [3.246, 2.98, 12.143], [2.745, 3.478, 15.849], [0.001, 0.787, 17.058], [9.402, 8.246, 16.026], [3.929, 0.678, 19.139], [1.736, 2.293, 14.591], [6.309, 9.441, 17.319], [9.425, 2.682, 14.44], [8.033, 0.005, 15.308], [8.629, 5.32, 16.799], [1.387, 7.765, 12.447], [6.465, 6.435, 16.916], [5.735, 3.874, 9.882], [3.551, 7.431, 13.819]]}, "structure_after_r2SCAN": {"cell_angstrom": [10.5, 10.5, 28.0], "elements": "O O O O O O O O Si O Si O O O Si O Si O O Si O Si O O Si Si Si O O O Si O O O Si O Si O O O Si O O O O O O O O Si Si Si Si O Si O O O O Si O O Si O Si O Si O O O Si Si Hf O O Hf Hf O O O O Hf O O O O O Hf O Hf O O O O Hf O O Hf O Hf O Hf O O O O O O Hf O O O O Hf Hf Hf O Hf O O Hf O O O Hf O Hf O O O Hf Hf O O Hf O Hf O O O Hf O Hf O Be Be O O Sn O O Sn Sn O O O O O O O Be O Sn Be", "tags": "00101010110110110010100000011110010101010110100010100010111100111010101121212222121221211112112121121212221122221211212211212212212211211112121111111111111111111111", "positions_angstrom": [[5.346, 7.885, 5.392], [6.791, 5.822, 5.793], [6.212, 0.536, 10.174], [0.037, 2.566, 6.608], [5.732, 2.843, 11.466], [3.437, 4.273, 8.027], [9.29, 7.655, 9.855], [1.665, 0.792, 5.64], [4.304, 2.104, 11.485], [6.102, 2.642, 8.365], [1.586, 2.216, 6.402], [7.332, 4.943, 9.874], [1.241, 9.638, 16.919], [2.336, 8.826, 7.139], [6.98, 1.446, 9.012], [1.722, 3.249, 9.96], [7.77, 0.373, 6.241], [4.191, 5.452, 5.769], [5.47, 2.448, 13.983], [1.474, 7.513, 7.615], [1.418, 1.165, 11.719], [8.383, 5.905, 6.062], [7.542, 0.557, 7.837], [5.347, 9.317, 7.589], [9.937, 8.491, 5.852], [5.214, 8.133, 8.703], [2.143, 9.734, 5.778], [0.571, 6.796, 11.595], [4.683, 5.51, 10.241], [4.034, 8.33, 9.716], [0.256, 3.261, 14.063], [5.153, 6.782, 7.788], [8.458, 3.424, 7.928], [2.228, 9.074, 11.623], [2.932, 2.97, 8.842], [3.953, 0.582, 11.908], [5.375, 6.476, 6.191], [8.28, 9.771, 10.92], [8.534, 5.994, 7.688], [7.524, 7.385, 11.838], [9.028, 3.075, 6.43], [7.569, 1.174, 12.66], [9.914, 5.167, 9.63], [8.937, 9.77, 5.942], [0.603, 4.377, 15.284], [9.098, 7.178, 5.316], [3.725, 9.862, 5.337], [1.899, 6.135, 6.835], [8.186, 1.828, 10.086], [8.52, 4.809, 8.798], [7.576, 0.716, 11.154], [2.922, 4.879, 6.596], [5.168, 9.394, 5.96], [10.449, 7.977, 7.307], [7.411, 5.651, 15.49], [0.84, 8.941, 5.073], [6.603, 7.994, 9.621], [0.497, 3.585, 12.446], [8.992, 8.865, 13.432], [1.612, 2.802, 11.551], [6.382, 10.398, 5.527], [2.355, 1.893, 7.789], [0.05, 6.625, 10.093], [4.05, 2.324, 9.794], [5.35, 4.057, 14.09], [8.192, 1.866, 5.733], [2.438, 0.052, 12.358], [2.261, 3.598, 5.805], [1.338, 7.08, 9.165], [8.988, 4.465, 5.578], [8.947, 9.634, 14.832], [7.978, 8.275, 10.483], [3.516, 2.453, 22.215], [2.433, 10.235, 13.934], [2.227, 4.206, 22.585], [5.099, 0.722, 17.296], [0.85, 4.205, 21.115], [10.228, 9.456, 20.818], [7.508, 5.948, 20.624], [7.502, 9.45, 20.624], [6.528, 0.725, 18.952], [3.512, 9.453, 22.216], [3.613, 7.58, 18.406], [4.981, 5.954, 20.817], [4.666, 7.703, 22.636], [7.763, 6.568, 14.28], [2.254, 9.454, 20.632], [7.54, 5.835, 18.47], [8.776, 4.228, 18.824], [2.428, 8.764, 15.29], [4.39, 7.663, 12.267], [7.472, 7.702, 22.576], [6.506, 2.049, 16.726], [1.109, 2.452, 16.988], [0.849, 7.706, 21.117], [5.65, 5.116, 12.925], [2.221, 0.704, 22.586], [2.543, 9.495, 18.55], [1.121, 7.968, 19.049], [3.518, 5.953, 22.213], [1.758, 7.272, 16.548], [6.101, 4.205, 21.11], [1.192, 0.767, 18.905], [9.913, 7.706, 22.64], [4.668, 4.204, 22.637], [2.224, 7.706, 22.588], [4.252, 7.727, 15.097], [1.115, 4.037, 19.029], [8.761, 9.453, 22.208], [2.258, 5.957, 20.631], [10.23, 2.456, 20.819], [4.977, 9.456, 20.82], [8.721, 7.506, 18.538], [8.763, 2.454, 22.208], [7.451, 2.613, 18.462], [7.408, 1.931, 14.489], [4.664, 0.705, 22.639], [2.473, 2.423, 18.524], [7.471, 0.706, 22.573], [9.911, 0.704, 22.637], [-0.141, 7.94, 17.352], [9.364, 9.956, 18.076], [7.474, 4.207, 22.586], [6.249, 7.608, 18.939], [6.094, 0.705, 21.107], [7.505, 2.462, 20.624], [7.606, 9.245, 18.568], [10.233, 5.956, 20.824], [9.915, 4.203, 22.639], [3.772, 9.605, 16.779], [0.848, 0.705, 21.115], [8.762, 5.952, 22.21], [9.133, 2.218, 17.388], [-0.321, 10.678, 15.12], [6.097, 7.705, 21.107], [3.646, 2.068, 16.763], [2.116, 6.069, 18.328], [0.188, 5.957, 17.769], [6.242, 4.212, 18.917], [2.256, 2.451, 20.633], [5.048, 7.84, 17.005], [4.978, 2.456, 20.819], [10.203, 4.082, 17.326], [6.714, 4.246, 15.04], [3.579, 8.431, 11.121], [8.233, 7.582, 13.286], [3.954, 4.544, 14.736], [2.9, 4.47, 17.393], [5.776, 6.451, 11.55], [2.192, 7.504, 13.688], [3.145, 3.068, 12.104], [2.604, 3.437, 15.617], [-0.04, 0.749, 17.009], [9.104, 8.425, 15.931], [3.78, 0.695, 18.874], [1.571, 2.307, 14.352], [6.248, 9.436, 17.077], [9.224, 2.827, 14.356], [7.629, 0.071, 15.097], [8.533, 5.204, 16.573], [1.476, 7.75, 12.326], [6.399, 6.344, 16.629], [5.665, 3.9, 9.785], [3.735, 7.323, 13.659]]}, "run_times": ["melt and quench of 2 cells with the learned potential PET-MAD, 64 runs (164 atoms): 2,167 to 7,486 s each on 4 vCPUs (AMD EPYC, Intel Xeon).", "r²SCAN relaxation, 128 runs (164 atoms): 135 to 988 s each on 16 vCPUs (AMD EPYC, Intel Xeon).", "HSE06 single point, 4 runs (164 atoms): 730 to 1,393 s each on 16 vCPUs (AMD EPYC, Intel Xeon)."]}